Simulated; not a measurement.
{"step": "Zn(acac)* → Zn* + acac*", "abbreviations": {"acac": "acetylacetonate, C5H7O2"}, "face": "Cu(111)", "about": "Part of a network of reactions for the thermal atomic layer deposition of Cu on itself. The slab was cut from the crystal at rev-vdW-DF2's lattice (a = 3.608 Å), and is 6.2 Å thick, with its lowest 50% of atoms held. In rev-vdW-DF2's tests of this slab with Cl, CO and an adatom, a finer k-mesh than the energies' moved an energy of adsorption by up to 0.02 eV (1.4%), a wider cell (where the site was the same) by 0.03 eV (2.2%), and more held layers by 0.04 eV (3.0%), where the percentages are of those energies' mean size.", "method": "Plane-wave PAW DFT in our DFT code. rev-vdW-DF2 made the structures and vibrations, from starts that learned potentials proposed, and r²SCAN+rVV10, optB88-vdW and RPBE are single points on those structures. optB88-vdW is close kin to rev-vdW-DF2, so their agreement shows little, and RPBE has no dispersion, so it binds large fragments too weakly. A star marks what is adsorbed. Each fragment is alone in its cell on a clean face, where a film that grows is crowded and rough. Energies are electronic, with no zero-point energy unless they say so. The slab is Cu64, with its lowest 32 atoms held, in a cell of 0.90 nm² by 25 Å, with a dipole correction. Its k-mesh is 2×2 shifted for structures and 4×4 shifted for energies, which are extrapolated from a Gaussian smearing of 0.2 eV. Each energy had a search for lower electronic states. rev-vdW-DF2's also tested for a magnet, and the other methods have spin only where it found one. Wavenumbers are with the slab held still, so by the reduced mass the stretch of a bond to one of its atoms is too low, by up to about half where that atom is much the lighter. Reactants and products are each at their lowest found, and apart, from runs that aren't among those timed here. Atoms count as bonded within 1.22 times the sum of their covalent radii plus 0.1 Å, and hollows of different stacking aren't told apart.", "search": "The learned potential PET-MAD began 32 scans, and refined the lowest, which it also tried at 24 other places. Another learned potential climbed from 32 copies of the lowest tops. DFT tried 4 of the lowest paths, and a lower one may exist. Moves between sites and conformers are taken to be faster than the step. One calculator jumped between all these structures, which is the likely cause of any warning on its trajectory's energy.", "known_errors": ["Against 15 barriers of small molecules on Ru, Rh, Ir and NiAl, derived from measurements (three are those of functionals that match molecular beams, one of them RPBE), the mean absolute error was 0.41 eV (46% of the mean size) in rev-vdW-DF2, 0.50 (55%) in r²SCAN+rVV10, 0.35 (39%) in optB88-vdW and 0.16 (18%) in RPBE. On average rev-vdW-DF2 put the 7 from the gas 0.56 eV (77%) too low, the 5 splittings on the surface 0.29 eV (31%) too low and the 3 recombinations 0.28 eV (22%) too high. In rev-vdW-DF2, 29 differences between them of over 0.2 eV (0.87 on average) were 58% off, and 86% had the right sign. So rev-vdW-DF2 missed our pass mark (0.2 eV and 25%, with differences under 50% off and 85% right in sign). RPBE met it. Trends between faces are barely tested. No measured case had a halogen, a precursor or a large ligand, or was on Mo or a silicide.", "In all 26 whole reactions that were checked against tabulated enthalpies (of metal halides, carbonyls and RuO₄), all four methods put the way from the gaseous precursor to the film too far uphill, by a mean 1.6 to 1.9 eV a molecule (47% to 57% of the mean size). Their spread doesn't show this error, and how it's shared among the steps is unknown.", "A random 162 steps were searched again on PET-MAD alone, about three times as hard and from another seed. In rev-vdW-DF2 its top was over 0.1 eV lower (about 14% of a typical barrier) in 24, and that much higher in 11. Only 10 of the lower ones were converged saddles that lead to the products, and those were at most 0.5 eV lower.", "As a test of the program alone, VASP made r²SCAN+rVV10 single points on the same structures for 1099 steps of smaller fragments without spin. Its barriers differed from our DFT code's by a mean 0.004 eV (0.6% of their mean size), and by at most 0.03."], "outcome": "The top is a saddle that was converged on DFT's forces, with a negative curvature along its mode. DFT relaxations from its two sides gave the structures before and after it. Those could stop at 0.05 eV/Å, so either may be a shelf and no true minimum.", "top_above_the_reactants_eV": {"rev-vdW-DF2": 0.88, "r²SCAN+rVV10": 0.96, "optB88-vdW": 0.82, "RPBE": 1.46, "range": "0.64 eV, 62% of their mean size (0.14 eV without RPBE)"}, "reaction_energy_eV": {"rev-vdW-DF2": 0.8, "r²SCAN+rVV10": 0.8, "optB88-vdW": 0.77, "RPBE": 1.34, "range": "0.57 eV, 61% of their mean size (0.03 eV without RPBE)", "signs": "agree"}, "rates": {"about": "By transition-state theory, at kT/h over the highest in free energy of the top and the two sides, with no tunnelling, diffusion or count of equivalent paths. Where two fragments meet, a constant is per site, and is to be multiplied by both coverages. The adsorbate's atoms vibrate harmonically on a rigid slab, with imaginary modes and those under 50 cm⁻¹ raised to that, which understates the entropy of what is loosely bound.", "°C": [200, 300, 400], "forward": {"rev-vdW-DF2_zero_point_change_to_the_top_eV": -0.06, "rev-vdW-DF2_prefactor_over_the_top_at_300_°C_per_s": "8.4e+12", "log10_rate_constant_per_s": {"rev-vdW-DF2": [4.1, 5.7, 6.8], "r²SCAN+rVV10": [3.3, 5.0, 6.2], "optB88-vdW": [4.7, 6.2, 7.2], "RPBE": [-2.0, 0.6, 2.5], "range": [6.7, 5.6, 4.7], "range_without_RPBE": [1.4, 1.2, 1.0]}}, "backward": {"rev-vdW-DF2_zero_point_change_to_the_top_eV": -0.03, "rev-vdW-DF2_prefactor_over_the_top_at_300_°C_per_s": "4.2e+12", "log10_rate_constant_per_s": {"rev-vdW-DF2": [12.0, 12.1, 12.2], "r²SCAN+rVV10": [11.2, 11.4, 11.6], "optB88-vdW": [12.4, 12.4, 12.5], "RPBE": [11.6, 11.8, 12.0], "range": [1.2, 1.0, 0.9], "range_without_RPBE": [1.2, 1.0, 0.9]}}}, "in_rev-vdW-DF2": {"apart": {"Zn(acac)*": "Zn to 3 Cu; O to 1 Cu", "Zn*": "Zn to 3 Cu", "acac*": "O to 2 Cu (×2)"}, "along_the_path": {"before": {"eV_against_the_top_on_the_structures_mesh": -0.8, "parting_Zn1–O7_Å": 1.98, "bonded": "Zn to 3 Cu"}, "top": {"eV_against_the_top_on_the_structures_mesh": 0.0, "parting_Zn1–O7_Å": 2.62, "bonded": "Zn to 3 Cu; O to 1 Cu (×2)"}, "after": {"eV_against_the_top_on_the_structures_mesh": -0.07, "parting_Zn1–O7_Å": 3.38, "bonded": "Zn to 3 Cu; O to 2 Cu (×2)"}}, "at_the_top": {"bonds_to_the_slab_Å": {"Zn1–Cu(s)": [2.43, 2.44, 2.81], "O7–Cu(s)": [2.2], "O15–Cu(s)": [2.19]}, "own_bonds_Å": {"C2–C6": 1.5, "C6–O7": 1.29, "C6–C8": 1.41, "C8–C10": 1.41, "C10–C11": 1.5, "C10–O15": 1.29}, "bader_charge_e": -0.43, "bader_charges_e": {"Zn1": 0.33, "C2": 0.0, "C6": 0.73, "O7": -1.15, "C8": -0.06, "C10": 0.73, "C11": 0.0, "O15": -1.15}, "work_function_eV": {"clean": 5.02, "with_it": 3.92}, "d_band_centre_of_the_bonded_atoms_when_clean_eV": -2.44, "largest_move_of_a_slab_atom_Å": 0.12, "wavenumbers_cm-1": "65i 24 43 51 65 91 94 111 115 129 132 142 176 226 361 398 496 520 617 631 781 913 919 992 995 996 1008 1170 1240 1312 1332 1336 1397 1404 1417 1419 1482 1500 2884 2884 2980 2982 3041 3042 3100", "structure_Å": "Zn1 0.00 0.00 1.96; C2 -2.01 4.05 3.44; H3 -2.66 4.21 4.30; H4 -0.97 4.29 3.70; H5 -2.31 4.74 2.63; C6 -2.08 2.64 2.91; O7 -1.23 2.32 1.99; C8 -3.06 1.76 3.40; H9 -3.71 2.13 4.19; C10 -3.34 0.47 2.89; C11 -4.51 -0.30 3.42; H12 -5.27 -0.39 2.62; H13 -4.20 -1.33 3.67; H14 -4.98 0.17 4.30; O15 -2.65 -0.09 1.96; Cu(s) 1.80 -1.06 0.08; Cu(s) 0.61 1.14 -0.10; Cu(s) -0.70 -1.13 -0.09; Cu(s) -0.74 3.36 0.12; Cu(s) -3.30 -1.08 0.12"}}, "run_times": ["a search for a fragment's poses with the learned potential PET-MAD (79 atoms): 1,338 s on 16 vCPUs (Intel Xeon).", "a search for a step's saddles with the learned potential PET-MAD (79 atoms): 3,089 s on 16 vCPUs (Intel Xeon).", "rev-vdW-DF2 search for a saddle and its ends in our DFT code, with the learned potential PET-MAD choosing the steps, 2 runs (79 atoms): 538 to 912 s each on 16 vCPUs (Intel Xeon).", "rev-vdW-DF2 relaxation of a slab in our DFT code (64 atoms): 33 s on 16 vCPUs (AMD EPYC).", "rev-vdW-DF2 single point on a slab in our DFT code, with a search for lower electronic states, 3 runs (64 to 79 atoms): 22 to 592 s each on 16 vCPUs (AMD EPYC).", "r²SCAN+rVV10 single point on a slab in our DFT code, with a search for lower electronic states, 2 runs (64 to 79 atoms): 210 to 603 s each on 16 vCPUs (AMD EPYC, Intel Xeon).", "optB88-vdW single point on a slab in our DFT code, with a search for lower electronic states, 2 runs (64 to 79 atoms): 73 to 77 s each on 16 vCPUs (AMD EPYC, Intel Xeon).", "RPBE single point on a slab in our DFT code, with a search for lower electronic states, 2 runs (64 to 79 atoms): 50 to 79 s each on 16 vCPUs (AMD EPYC, Intel Xeon).", "searches for saddles and their ends with a learned potential, and not DFT (79 atoms): 32 s on one shared H100.", "rev-vdW-DF2 force constants of an adsorbate by finite differences in our DFT code, 3 runs (79 atoms): 386 to 824 s each on 16 vCPUs (AMD EPYC, Intel Xeon)."]}